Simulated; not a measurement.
{"series": "Ca on B's site in different crystals", "what_changes": "the host, in order of its band gap", "about": "These values are gathered from the members' own records, and the series may have further members that aren't given here. A pair of members is compared in the methods that have both. The methods disagree on it if two put it in opposite orders, each by more than any stated margin, and it's otherwise too close to tell if one is within that margin. Signs are counted likewise. A percentage is null where the mean size is within the margin. Agreement between methods doesn't show that they're right.", "quantities": [{"quantity": "the donor level, at which it stops being positive, in eV below the conduction-band bottom", "methods_and_checks": ["Each member is one guest atom in a supercell at one k-point, corrected for the cell's size, and usually by a larger cell in r²SCAN, which in narrow gaps has four. With VASP its structures were searched for in PBEsol and relaxed in r²SCAN, with rVV10 where that is named. The hybrids HSE06 and DD-RSH-CAM, in our DFT code, start mainly from those and from each other's, and r²SCAN's levels are set against HSE06's band edges, so the three aren't independent. Spin–orbit coupling is left out. Where an element has several sites, members may be on different ones. A value that isn't settled is left out, and the members' own records have further doubts. On 104 measured levels r²SCAN was 14% of the gap off on average, which passed our mark. It missed on 3d metals on a site and in Ge. On 105 measured levels HSE06 was 13% of the gap off on average, which passed our mark. It missed on 3d metals on a site, on interstitials and in Ge. On 98 measured levels DD-RSH-CAM was 16% of the gap off on average, which passed our mark. It missed on 3d metals on a site, on interstitials, in Ge, on single acceptors, on interstitial hydrogen and on 3d metals. The tests of the method as it's run here weren't blind: the calculation, and our rules for which values count, were refined after results on those cases had been seen, though nothing was fitted to them. In earlier blind tests against measurement, all three passed our mark on hydrogen and missed it on single donors, and r²SCAN passed it on 3d metals and missed it on single acceptors. A level in the gap is never negative, so the tally of signs says nothing here."], "members": [{"member": "BAs (F-43m)", "r²SCAN": 1.46, "HSE06": 1.51, "DD-RSH-CAM": 1.47}, {"member": "BP (F-43m)", "note": "None is counted, though there may be one, in r²SCAN. It isn't settled in HSE06 and DD-RSH-CAM. At a charge of +1 the larger supercell gave no usable energy for its lowest state."}, {"member": "Al7BN8 (Cm)", "note": "None is counted, though there may be one, in r²SCAN. In HSE06 and DD-RSH-CAM a state came from a start with a further trapped hole, which r²SCAN wasn't given.", "HSE06": 4.91, "DD-RSH-CAM": 5.15}, {"member": "BN (P6_3/mmc)", "r²SCAN+rVV10": 4.05, "HSE06": 4.22, "DD-RSH-CAM": 4.81}], "agreement": {"margin": 0.05, "all methods": {"on_each_member's_sign": {"agree": 3, "disagree": 0}, "on_each_pair's_order": {"agree": 3, "disagree": 0}}, "DD-RSH-CAM against HSE06": {"on_each_member's_sign": {"agree": 3, "disagree": 0}, "on_each_pair's_order": {"agree": 3, "disagree": 0}, "mean_difference": 0.263, "mean_absolute_difference_as_percent_of_the_mean_size": 8.2, "mean_absolute_difference_in_changes_between_members_as_percent_of_their_mean_size": 18.5}}}, {"quantity": "the acceptor level, at which it turns negative, in eV above the valence-band top", "methods_and_checks": ["Each member is one guest atom in a supercell at one k-point, corrected for the cell's size, and usually by a larger cell in r²SCAN, which in narrow gaps has four. With VASP its structures were searched for in PBEsol and relaxed in r²SCAN, with rVV10 where that is named. The hybrids HSE06 and DD-RSH-CAM, in our DFT code, start mainly from those and from each other's, and r²SCAN's levels are set against HSE06's band edges, so the three aren't independent. Spin–orbit coupling is left out. Where an element has several sites, members may be on different ones. A value that isn't settled is left out, and the members' own records have further doubts. On 104 measured levels r²SCAN was 14% of the gap off on average, which passed our mark. It missed on 3d metals on a site and in Ge. On 105 measured levels HSE06 was 13% of the gap off on average, which passed our mark. It missed on 3d metals on a site, on interstitials and in Ge. On 98 measured levels DD-RSH-CAM was 16% of the gap off on average, which passed our mark. It missed on 3d metals on a site, on interstitials, in Ge, on single acceptors, on interstitial hydrogen and on 3d metals. The tests of the method as it's run here weren't blind: the calculation, and our rules for which values count, were refined after results on those cases had been seen, though nothing was fitted to them. In earlier blind tests against measurement, all three passed our mark on hydrogen and missed it on single donors, and r²SCAN passed it on 3d metals and missed it on single acceptors. A level in the gap is never negative, so the tally of signs says nothing here."], "members": [{"member": "BAs (F-43m)", "r²SCAN": 0.82, "HSE06": 0.7, "DD-RSH-CAM": 0.75}, {"member": "BP (F-43m)", "note": "At a charge of +1 the larger supercell gave no usable energy for its lowest state.", "r²SCAN": 1.17, "HSE06": 1.04, "DD-RSH-CAM": 1.05}, {"member": "Al7BN8 (Cm)", "note": "It rests on a trapped carrier's orbital in r²SCAN. In HSE06 and DD-RSH-CAM a state came from a start with a further trapped hole, which r²SCAN wasn't given.", "r²SCAN": 0.95, "HSE06": 0.5, "DD-RSH-CAM": 1.12}, {"member": "BN (P6_3/mmc)", "r²SCAN+rVV10": 2.48, "HSE06": 2.3, "DD-RSH-CAM": 3.0}, {"member": "BN (F-43m)", "note": "It rests on a trapped carrier's orbital in r²SCAN.", "r²SCAN": 1.94, "HSE06": 1.43, "DD-RSH-CAM": 1.92}], "agreement": {"margin": 0.05, "all methods": {"on_each_member's_sign": {"agree": 5, "disagree": 0}, "on_each_pair's_order": {"agree": 8, "disagree": 2}}, "DD-RSH-CAM against HSE06": {"on_each_member's_sign": {"agree": 5, "disagree": 0}, "on_each_pair's_order": {"agree": 8, "disagree": 2}, "mean_difference": 0.374, "mean_absolute_difference_as_percent_of_the_mean_size": 31.3, "mean_absolute_difference_in_changes_between_members_as_percent_of_their_mean_size": 45.0}, "r²SCAN against HSE06": {"on_each_member's_sign": {"agree": 4, "disagree": 0}, "on_each_pair's_order": {"agree": 5, "disagree": 1}, "mean_difference": 0.302, "mean_absolute_difference_as_percent_of_the_mean_size": 33.0, "mean_absolute_difference_in_changes_between_members_as_percent_of_their_mean_size": 47.6}}}, {"quantity": "formation energy from the elements at 0 K, with the Fermi level in mid-gap, in eV", "methods_and_checks": ["The guest comes from its element at 0 K, and any atom that it replaces returns to its own, so no compound limits their chemical potentials. The Fermi level is in the middle of HSE06's gap, and each method has its own lowest charge there. The elements have r²SCAN's structures and magnetic orders in each method, but for weak moments and moves worth under 0.05 eV, and any change that r²SCAN found in a larger supercell is added in each. Unless it's noted otherwise, the r²SCAN and rev-vdW-DF2 values are VASP's, shifted by our DFT code's difference from it on single points in r²SCAN. The HSE06 value comes from the same code and supercells as its levels, with no dispersion forces. The rev-vdW-DF2 value comes from single points in VASP on r²SCAN's structures and spins, at each charge within 0.5 eV of the lowest in r²SCAN. HSE06's and rev-vdW-DF2's formation energies haven't been checked against measurements."], "members": [{"member": "BAs (F-43m)", "r²SCAN": 4.53, "HSE06": 4.72, "rev-vdW-DF2": 4.18}, {"member": "BP (F-43m)", "note": "At a charge of +1 the larger supercell gave no usable energy for its lowest state.", "r²SCAN": 6.23, "rev-vdW-DF2": 5.85}, {"member": "Al7BN8 (Cm)", "note": "In HSE06 and DD-RSH-CAM a state came from a start with a further trapped hole, which r²SCAN wasn't given.", "r²SCAN": -0.82, "HSE06": -0.74, "rev-vdW-DF2": -0.62}, {"member": "BN (P6_3/mmc)", "r²SCAN+rVV10": 5.32, "HSE06": 5.88, "rev-vdW-DF2": 5.08}, {"member": "BN (F-43m)", "note": "The shift of VASP's values is 0.33 eV downwards.", "r²SCAN": 10.2, "HSE06": 10.27, "rev-vdW-DF2": 9.79}], "agreement": {"margin": 0.1, "all methods": {"on_each_member's_sign": {"agree": 5, "disagree": 0}, "on_each_pair's_order": {"agree": 9, "disagree": 0}}, "r²SCAN against rev-vdW-DF2": {"on_each_member's_sign": {"agree": 4, "disagree": 0}, "on_each_pair's_order": {"agree": 6, "disagree": 0}, "mean_difference": 0.235, "mean_absolute_difference_as_percent_of_the_mean_size": 6.6, "mean_absolute_difference_in_changes_between_members_as_percent_of_their_mean_size": 5.7}, "HSE06 against rev-vdW-DF2": {"on_each_member's_sign": {"agree": 4, "disagree": 0}, "on_each_pair's_order": {"agree": 6, "disagree": 0}, "mean_difference": 0.425, "mean_absolute_difference_as_percent_of_the_mean_size": 9.9, "mean_absolute_difference_in_changes_between_members_as_percent_of_their_mean_size": 8.8}}}]}